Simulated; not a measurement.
{"material": "amorphous SiO₂/largely crystalline HfO₂ with an oxide layer of 75% Mo and 25% Ta", "family": "dipole layers between amorphous silica and largely crystalline hafnia", "design": {"dopant": "Ta", "codopant": "Mo", "share": 75}, "added_cations_1e14_per_cm2": {"Mo": 5.44, "Ta": 1.81}, "method": "Learned potentials made this structure. NEP89 quenched the two films, and PET-MAD relaxed them, and then, with every mass set to 25 u, melted the middle of the stack at 5000 K, held it at 3200 K for 4.5 ps, cooled it to 1400 K in 9 ps and then to 100 K, and relaxed it. r²SCAN at 500 eV (PAW, Γ point, dipole correction) then relaxed it for up to 12 steps, towards 0.12 eV/Å. Atoms tagged 0 stayed where the potentials put them, and those tagged 2 moved as one body. The undoped stacks' and crystalline oxides' values were calculated beforehand in the DFT code, with the same PAW files. A threshold shift is the vacuum step of a blank, which is the same stack with a layer of HfO₂, less this stack's.", "check_against_measurements": "This method missed its check: for six elements, differences between mean shifts were 0.32 V off, where 0.25 was allowed and predicting no change gives 0.44. That supports a large change's direction, and not its size. The other quantities are unchecked. No measured shift was compared for Mo.", "limits": "There is no silicon channel, gate metal or fixed charge, and the layer was put at the interface by hand. The potentials have no explicit long-range electrostatics. PET-MAD's energies favour large dipoles more than r²SCAN's do, so it probably exaggerates differences between layers. The slab's free faces can set its gap. The melt's height is fixed by an assumed volume for each oxide, which the added thickness mostly repeats.", "note": "This is one small glass. Its step scatters from glass to glass by 0.6 to 1.2 V, depending on the layer, so only the mean of many is a prediction. A state's shares are as the DFT code divides it among the atoms, and another division would give other shares.", "zero_of_the_shifts": "The blank only adds HfO₂ to HfO₂, which should shift nothing, yet its vacuum step lies 0.26 ± 0.05 V from that of the stack with no layer, for an unknown cause. So the zero of these shifts is unsure by about that much, and those from the blank were mostly more negative than the measured ones.", "threshold_shift_of_all_cells_V": {"mean": -0.42, "standard_error": 0.08, "cells": 127, "mean_from_the_stack_with_no_layer": -0.156}, "r2SCAN": {"vacuum_step_hafnia_less_silica_eV": -0.813, "slab_gap_eV": 1.513, "highest_filled_state_shares": {"O": 0.96, "Si": 0.0, "Hf": 0.04, "Mo": 0.0, "Ta": 0.0}, "lowest_empty_state_shares": {"O": 0.39, "Si": 0.02, "Hf": 0.0, "Mo": 0.59, "Ta": 0.0}, "threshold_shift_V": -0.964, "largest_force_left_eV_per_angstrom": 0.46, "dopants": {"Mo": {"effective_coordination_number": 4.04, "oxygen_bond_angstrom": 1.795, "share_of_its_oxygens_on_Si": 0.22, "share_of_its_oxygens_on_Hf": 0.43}, "Ta": {"effective_coordination_number": 4.15, "oxygen_bond_angstrom": 1.876, "share_of_its_oxygens_on_Si": 0.12, "share_of_its_oxygens_on_Hf": 0.88}}, "Si_O_Si_bridges": 45, "oxygens_on_one_Si": 6, "O_O_bonds": 0}, "structure_from_the_learned_potentials": {"cell_angstrom": [10.5, 10.5, 31.0], "elements": "O O Si O Si Si Si O O O O Si O O O O O O O Si O Si O Si O Si Si O O Si O Si O O O O O Si O O Si O Si Si O O Si O O O O Si Si O O O Si O Si O O O O O O O O Si O Si Si O O O O O Hf O O Hf Hf Hf O O Hf O O O O O Hf O O Hf Hf Hf Hf O O O O O Hf O Hf O O O Hf O O O O O O O Hf Hf Hf Hf Hf O Hf Hf O O O O O O Hf O O Hf O O O Hf O O Hf O O O Mo Mo O O Mo O O O O O O O O Ta Ta Mo Mo O O O O O O O Mo O O O O O O", "tags": "1010111001001001011010101001001001000011101110100000010011100111011000101121211111112112222112121211112112212112222211111121211111112111122111111111111111111111111111111111111", "positions_angstrom": [[3.556, 1.25, 9.994], [4.858, 1.587, 7.619], [5.147, 7.099, 9.424], [4.294, 5.002, 6.698], [0.803, 3.934, 11.241], [2.474, 1.404, 11.208], [1.654, 9.154, 12.495], [9.667, 4.363, 6.102], [8.791, 8.791, 8.245], [1.558, 2.629, 10.629], [9.619, 6.216, 7.765], [8.195, 3.984, 6.723], [2.996, 8.283, 12.472], [8.882, 0.385, 5.151], [7.023, 5.058, 6.367], [7.667, 2.935, 14.018], [2.601, 3.229, 5.886], [3.022, 1.924, 12.656], [7.676, 2.329, 10.42], [2.325, 1.642, 5.987], [9.39, 5.972, 12.26], [7.65, 1.052, 5.997], [1.772, 10.458, 11.515], [9.894, 7.629, 8.502], [5.219, 2.562, 14.925], [5.708, 5.776, 6.954], [1.197, 8.036, 6.226], [9.459, 0.766, 15.214], [0.794, 8.129, 7.823], [0.125, 5.529, 6.672], [6.121, 8.393, 9.608], [8.999, 10.402, 8.251], [2.305, 1.253, 7.59], [1.266, 9.589, 14.016], [0.942, 1.291, 5.244], [7.701, 0.554, 7.549], [5.988, 5.991, 8.542], [3.509, 1.893, 8.497], [7.417, 10.206, 11.019], [7.455, 7.509, 11.653], [4.459, 7.702, 12.287], [0.524, 9.231, 5.373], [6.661, 8.807, 11.08], [2.606, 3.258, 13.498], [6.37, 7.904, 16.131], [8.339, 3.732, 8.32], [0.051, 6.702, 11.368], [3.242, 3.494, 8.506], [4.696, 9.592, 7.063], [5.389, 7.23, 6.293], [7.774, 2.646, 5.944], [4.857, 0.524, 6.362], [4.173, 8.086, 6.97], [7.637, 5.049, 10.499], [3.883, 7.493, 8.464], [3.593, 0.827, 5.378], [8.368, 3.725, 9.93], [6.249, 4.911, 15.464], [7.817, 5.946, 11.841], [1.544, 5.079, 7.332], [6.196, 0.616, 5.463], [9.825, 3.699, 10.638], [0.573, 8.045, 12.061], [9.873, 7.311, 10.049], [0.556, 6.672, 5.605], [9.42, 0.507, 9.681], [1.115, 5.527, 10.95], [10.387, 0.167, 5.731], [2.803, 8.039, 6.11], [2.924, 4.26, 7.101], [8.408, 0.951, 10.838], [10.269, 0.291, 7.341], [5.266, 4.152, 20.258], [8.475, 0.949, 23.062], [6.074, 4.516, 24.026], [5.612, 8.278, 19.89], [1.8, 6.262, 25.002], [4.992, 6.261, 22.358], [3.301, 1.077, 21.229], [8.831, 0.83, 17.367], [1.797, 6.52, 20.876], [5.438, 6.104, 19.934], [2.734, 2.768, 19.412], [8.469, 7.896, 23.038], [9.485, 1.013, 24.78], [6.194, 5.96, 18.123], [0.43, 8.516, 21.296], [6.073, 1.015, 24.033], [8.271, 2.763, 25.127], [3.129, 8.014, 24.964], [6.962, 6.268, 23.407], [0.648, 0.889, 21.573], [8.57, 6.026, 16.864], [1.8, 9.759, 25.006], [4.043, 8.012, 23.121], [6.963, 2.764, 23.408], [1.8, 2.696, 21.11], [8.269, 6.258, 25.123], [8.232, 4.326, 19.101], [5.967, 0.826, 20.172], [7.41, 6.204, 21.276], [10.04, 4.002, 15.459], [9.486, 4.514, 24.767], [1.058, 7.029, 19.099], [9.226, 1.372, 21.158], [3.125, 1.011, 24.953], [0.048, 2.755, 24.064], [10.19, 5.978, 21.121], [6.963, 9.765, 23.411], [8.453, 4.583, 23.063], [2.569, 6.377, 23.155], [8.268, 9.759, 25.133], [0.047, 6.261, 24.067], [0.047, 9.759, 24.075], [6.072, 8.015, 24.034], [0.76, 4.508, 25.84], [3.94, 4.525, 23.048], [4.116, 1.013, 23.155], [7.978, 7.804, 17.358], [8.742, 4.515, 20.943], [2.352, 6.571, 17.725], [4.999, 2.78, 22.571], [9.485, 8.014, 24.776], [7.428, 4.455, 17.341], [3.127, 4.515, 24.952], [10.291, 3.135, 20.848], [1.505, 4.725, 17.329], [2.61, 9.798, 23.156], [7.299, 9.919, 17.962], [3.46, 6.206, 19.391], [1.932, 9.854, 21.182], [5.072, 9.754, 22.566], [0.759, 1.014, 25.849], [4.661, 2.347, 19.658], [1.968, 10.245, 19.184], [0.226, 2.078, 17.304], [9.527, 8.112, 14.395], [1.799, 2.76, 25.0], [0.758, 8.008, 25.847], [7.854, 9.66, 21.39], [9.123, 7.716, 21.097], [2.472, 4.616, 21.436], [7.727, 2.759, 21.482], [2.556, 2.725, 23.126], [8.394, 1.312, 13.887], [0.852, 3.407, 16.323], [4.259, 0.7, 18.202], [8.28, 8.026, 19.334], [5.016, 1.546, 16.455], [1.256, 10.19, 16.607], [5.402, 2.873, 17.745], [4.869, 6.972, 13.67], [3.286, 8.533, 17.451], [9.247, 1.181, 12.234], [2.178, 2.981, 15.052], [7.942, 2.483, 16.96], [6.214, 0.418, 16.124], [6.764, 9.699, 19.762], [5.337, 6.534, 15.447], [2.741, 10.183, 17.57], [0.204, 8.787, 15.397], [5.401, 8.998, 12.067], [5.748, 2.722, 12.219], [6.795, 5.21, 12.889], [4.625, 6.735, 10.945], [1.238, 3.848, 12.826], [9.042, 0.756, 19.333], [7.143, 0.216, 13.747], [5.803, 3.731, 13.539], [3.437, 0.751, 15.985], [1.105, 7.446, 16.062], [3.044, 8.104, 21.266], [3.764, 6.179, 16.264], [3.942, 4.239, 13.473], [9.419, 9.165, 16.786]]}, "structure_after_r2SCAN": {"cell_angstrom": [10.5, 10.5, 31.0], "elements": "O O Si O Si Si Si O O O O Si O O O O O O O Si O Si O Si O Si Si O O Si O Si O O O O O Si O O Si O Si Si O O Si O O O O Si Si O O O Si O Si O O O O O O O O Si O Si Si O O O O O Hf O O Hf Hf Hf O O Hf O O O O O Hf O O Hf Hf Hf Hf O O O O O Hf O Hf O O O Hf O O O O O O O Hf Hf Hf Hf Hf O Hf Hf O O O O O O Hf O O Hf O O O Hf O O Hf O O O Mo Mo O O Mo O O O O O O O O Ta Ta Mo Mo O O O O O O O Mo O O O O O O", "tags": "1010111001001001011010101001001001000011101110100000010011100111011000101121211111112112222112121211112112212112222211111121211111112111122111111111111111111111111111111111111", "positions_angstrom": [[3.533, 1.257, 9.995], [4.858, 1.587, 7.619], [5.144, 7.1, 9.422], [4.294, 5.002, 6.698], [0.798, 3.954, 11.294], [2.474, 1.431, 11.23], [1.614, 9.198, 12.558], [9.667, 4.363, 6.102], [8.791, 8.791, 8.245], [1.547, 2.654, 10.664], [9.619, 6.216, 7.765], [8.195, 3.984, 6.723], [2.96, 8.326, 12.505], [8.882, 0.385, 5.151], [7.023, 5.058, 6.367], [7.479, 2.902, 14.072], [2.601, 3.229, 5.886], [3.082, 1.976, 12.645], [7.666, 2.359, 10.416], [2.325, 1.642, 5.987], [9.382, 6.01, 12.268], [7.65, 1.052, 5.997], [1.749, 10.511, 11.583], [9.894, 7.629, 8.502], [5.092, 2.7, 14.976], [5.708, 5.776, 6.954], [1.197, 8.036, 6.226], [9.407, 0.904, 15.224], [0.794, 8.129, 7.823], [0.125, 5.529, 6.672], [6.127, 8.386, 9.581], [8.999, 10.402, 8.251], [2.305, 1.253, 7.59], [1.198, 9.623, 14.066], [0.942, 1.291, 5.244], [7.701, 0.554, 7.549], [5.988, 5.991, 8.542], [3.509, 1.893, 8.497], [7.377, 10.236, 10.989], [7.437, 7.553, 11.653], [4.417, 7.754, 12.266], [0.524, 9.231, 5.373], [6.63, 8.834, 11.055], [2.627, 3.266, 13.533], [6.585, 8.044, 16.006], [8.339, 3.732, 8.32], [0.055, 6.734, 11.392], [3.242, 3.494, 8.506], [4.696, 9.592, 7.063], [5.389, 7.23, 6.293], [7.774, 2.646, 5.944], [4.857, 0.524, 6.362], [4.173, 8.086, 6.97], [7.632, 5.074, 10.514], [3.883, 7.493, 8.464], [3.593, 0.827, 5.378], [8.369, 3.752, 9.936], [6.348, 5.055, 15.522], [7.82, 5.996, 11.84], [1.544, 5.079, 7.332], [6.196, 0.616, 5.463], [9.824, 3.733, 10.656], [0.546, 8.096, 12.065], [9.893, 7.304, 10.046], [0.556, 6.672, 5.605], [9.399, 0.515, 9.691], [1.124, 5.547, 11.015], [10.387, 0.167, 5.731], [2.803, 8.039, 6.11], [2.924, 4.26, 7.101], [8.378, 0.975, 10.844], [10.269, 0.291, 7.341], [5.533, 4.46, 20.187], [8.726, 1.307, 23.174], [6.317, 4.855, 24.132], [5.95, 8.597, 20.116], [2.042, 6.602, 25.109], [5.236, 6.577, 22.418], [3.506, 1.416, 21.316], [8.817, 1.055, 17.373], [2.035, 6.836, 20.986], [5.682, 6.446, 20.127], [2.895, 3.171, 19.554], [8.709, 8.253, 23.135], [9.727, 1.353, 24.886], [6.537, 6.493, 18.298], [0.73, 8.756, 21.378], [6.315, 1.355, 24.139], [8.513, 3.103, 25.233], [3.372, 8.353, 25.07], [7.205, 6.608, 23.514], [0.815, 1.131, 21.561], [8.731, 6.217, 16.907], [2.042, 10.099, 25.112], [4.283, 8.363, 23.224], [7.205, 3.104, 23.514], [1.967, 3.009, 21.239], [8.511, 6.597, 25.229], [8.362, 4.722, 19.256], [6.091, 1.102, 20.093], [7.656, 6.521, 21.409], [10.251, 4.093, 15.484], [9.729, 4.854, 24.874], [1.278, 7.157, 19.181], [9.367, 1.599, 21.218], [3.368, 1.351, 25.06], [0.29, 3.095, 24.17], [10.42, 6.263, 21.249], [7.205, 10.105, 23.517], [8.686, 4.888, 23.17], [2.843, 6.711, 23.281], [8.51, 10.099, 25.24], [0.29, 6.601, 24.173], [0.289, 10.099, 24.182], [6.314, 8.355, 24.141], [1.002, 4.848, 25.946], [4.152, 4.855, 23.167], [4.351, 1.358, 23.258], [7.96, 7.895, 17.536], [8.983, 4.797, 21.06], [2.58, 6.631, 17.851], [5.239, 3.129, 22.654], [9.727, 8.353, 24.882], [7.589, 4.718, 17.483], [3.37, 4.855, 25.058], [10.467, 3.38, 20.898], [1.752, 4.771, 17.35], [2.856, 10.136, 23.25], [7.324, 10.012, 17.947], [3.718, 6.457, 19.539], [2.198, 10.163, 21.244], [5.322, 10.105, 22.671], [1.002, 1.353, 25.956], [4.808, 2.67, 19.682], [2.259, 10.43, 19.223], [0.366, 2.098, 17.312], [9.768, 7.818, 14.559], [2.041, 3.1, 25.107], [1.001, 8.348, 25.954], [8.124, 10.079, 21.51], [9.39, 8.007, 21.202], [2.649, 4.928, 21.6], [7.928, 3.043, 21.572], [2.794, 3.039, 23.24], [8.248, 1.273, 13.943], [1.012, 3.454, 16.382], [4.226, 1.23, 18.124], [8.592, 8.374, 19.44], [5.302, 1.702, 16.474], [1.598, 10.289, 16.571], [5.641, 3.092, 17.712], [4.887, 7.022, 13.62], [3.537, 8.61, 17.69], [9.124, 1.223, 12.287], [2.28, 2.895, 15.086], [8.352, 2.897, 17.206], [6.916, 1.108, 16.194], [7.06, 10.036, 19.831], [5.496, 6.703, 15.39], [2.998, 10.256, 17.586], [0.296, 8.725, 15.528], [5.345, 9.049, 11.997], [5.696, 2.904, 12.194], [6.816, 5.287, 12.928], [4.593, 6.765, 10.936], [1.244, 3.841, 12.876], [8.929, 0.932, 19.39], [7.107, 0.055, 13.773], [5.782, 3.845, 13.561], [4.199, 0.31, 15.986], [1.355, 7.533, 16.26], [3.315, 8.425, 21.36], [4.016, 6.401, 16.376], [3.918, 4.316, 13.506], [9.581, 9.275, 16.81]]}, "run_times": ["melt and quench of 2 cells with the learned potential PET-MAD, 64 runs (175 atoms): 2,414 to 6,155 s each on 4 vCPUs (AMD EPYC, Intel Xeon).", "r²SCAN relaxation, 128 runs (175 atoms): 132 to 1,248 s each on 16 vCPUs (AMD EPYC, Intel Xeon).", "HSE06 single point, 4 runs (175 atoms): 655 to 1,782 s each on 16 vCPUs (AMD EPYC, Intel Xeon)."]}